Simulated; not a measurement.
{"material": "amorphous Y₀.₉La₀.₁O₁.₅ on Si", "family": "amorphous oxides melted in DFT on cubic channels", "design": {"channel": "Si", "host": "Y", "guest": "La", "share": 0.1, "nitrogen": 0}, "what": "band alignment of amorphous Y₀.₉La₀.₁O₁.₅ and Si(001), as the mean of 4 stacks", "method": "A stack is periodic, with two abrupt interfaces on Si(001), and has no native oxide, interlayer, hydrogen or fixed charge. The insulator has just enough extra anions to take the electrons of the faces' cut bonds. The insulator was first melted and quenched between the faces by the learned potential PET-MAD. It was melted again by Langevin dynamics in r²SCAN (420 eV, Γ point, steps of 3 fs, every mass set to 25 u), for 3.6 ps at 4500 K, and cooled over 8.1 ps. The channel was held as the potential had left it, and its outer three planes were freed below 1100 K. Then r²SCAN relaxed it for up to about eight steps at one k-point, with the channel's inner planes held, and lined up the two sides by the potentials at their atoms. The insulator's edges are medians over 6 cells of the glass alone, which PET-MAD quenched and r²SCAN relaxed. They are from PBE0 with 1/ε∞ of exact exchange, in one snapshot of PET-MAD's zero-point and 300 K vibrations. The channel's edges are HSE06's at r²SCAN's lattice, with the valence edge raised as spin–orbit coupling raises r²SCAN's. The code is our DFT code, but for the channel's lattice and spin–orbit shift and the glass's ε∞, which are VASP's. The optical permittivity is from r²SCAN in VASP.", "check_against_measurements": {"summary": "This method failed its check, on eight pairs whose measured values were already known, all by internal photoemission in one group. The insulator's conduction edge over the channel's valence edge was 0.46 eV off about its mean miss (root mean square), where 0.35 was asked. The same stacks gave about 0.6 without the DFT melt, and one value for every pair would give 0.22. The edge lay 0.4 eV too low on silicon, on average, with ZrO₂'s 0.9 eV too low, and 0.4 eV too high on Ge and GaAs. Barriers for holes weren't scored. The channel's gap, which the barrier for electrons subtracts, is unchecked, as are the density, the permittivity and the bonds.", "properties": {}}, "caveats": ["The channel's faces keep much of the shape that the potential gave them. In trials, about three quarters of silicon's bonds to the insulator outlasted the DFT melt, and a third of Ge's and GaAs's. A silica-rich glass may melt only in part, as half or more of a silica layer's bonds outlasted it too.", "A stack has a gap if r²SCAN gives it over 0.3 eV at its one k-point. The others are averaged in, and the mean is unsound if they are the majority.", "By our own rule, a cell is partly crystallised if its cations' strongest Bragg peak is over half a perfect crystal's. Glassy ones have 0.15 to 0.4 of it, and some lie between.", "The hybrid's gaps of these glasses can miss those of real films by about 2 eV either way. Silica's is 9.9 eV against a measured 8.9 (Afanas'ev and Stesmans, 2000)."], "against_photoemission": "This very pair wasn't compared. In the check's Y₂O₃ on Si, the insulator's conduction edge over the channel's valence edge is 0.25 eV below the median of 2 series of measurements (whose values span 0.4 eV), and the barrier for holes is within 0.1 eV of the median of 2 series of measurements (whose values span 0.8 eV). This design may miss by another amount.", "percent_of_stacks_with_a_gap": 100.0, "channel_gap_ev": 1.117, "values": {"electron_barrier_ev": 1.604, "hole_barrier_ev": 2.84, "insulator_gap_ev": 5.562, "density_g_cm3": 5.035, "optical_permittivity": 3.78}, "standard_errors_of_sampling": {"electron_barrier_ev": 0.149, "hole_barrier_ev": 0.103, "insulator_gap_ev": 0.115, "density_g_cm3": 0.044, "optical_permittivity": 0.028}, "standard_deviation_between_stacks_ev": 0.201, "with_the_glass_edges_from": {"r2scan": {"electron_barrier_ev": 1.061, "hole_barrier_ev": 1.754}, "hse06": {"electron_barrier_ev": 1.329, "hole_barrier_ev": 2.472}, "dielectric_dependent_pbe0_at_rest": {"electron_barrier_ev": 1.715, "hole_barrier_ev": 2.959}}, "partly_crystallised_but_counted_with_the_rest": {"stacks": "1 of 4", "cells_of_the_glass": "0 of 6"}, "without_the_dft_melt": {"electron_barrier_ev": 1.708, "hole_barrier_ev": 2.736}, "definitions": "The barrier for holes is the channel's valence edge less the insulator's, and that for electrons is the insulator's conduction edge less the channel's. By our own rule, the glass's valence edge passes over one filled level for every 20 anions, which in oxides usually puts it 0.2 to 0.7 eV under the highest, and with nitrogen can put it further. Its conduction edge passes over up to as many empty levels that are spread over fewer than ten atoms.", "run_times": ["r²SCAN and HSE06 on the channel's crystal in our DFT code (8 atoms): 26 s on 16 vCPUs (Intel Xeon).", "melt, quench and vibrations of the glass with PET-MAD, 6 runs (100 atoms): 885 to 1,551 s each on 4 vCPUs (AMD EPYC, Intel Xeon).", "r²SCAN relaxation of the glass in our DFT code, 6 runs (100 atoms): 104 to 495 s each on 16 vCPUs (AMD EPYC, Intel Xeon).", "levels of the glass in our DFT code, once with HSE06 and twice with dielectric-dependent PBE0, 6 runs (100 atoms): 211 to 516 s each on 16 vCPUs (AMD EPYC, Intel Xeon).", "melt and quench of the insulator on the channel with PET-MAD, 4 runs (209 atoms): 1,076 to 1,095 s each on 16 vCPUs (AMD EPYC).", "r²SCAN dynamics of the stack in our DFT code, 156 runs (209 atoms): 399 to 2,729 s each on 16 vCPUs (AMD EPYC, Intel Xeon).", "r²SCAN relaxation of the stack in our DFT code, 8 runs (209 atoms): 94 to 303 s each on 16 vCPUs (AMD EPYC, Intel Xeon)."]}